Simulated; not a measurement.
{"formula": "CoAu3(NH3)6(CN)6·2H2O", "space_group": "P-1", "property": "spin–orbit splittings at the band edges", "method": {"name": "r²SCAN with spin–orbit coupling", "program": "dft", "known_error": "In our tests on 11 semiconductors with no atom heavier than tellurium, r²SCAN's split-off energies were typically 5% under the measured ones (in Carrier and Wei, arXiv:cond-mat/0403409), while its gaps are usually too narrow, and its spin splittings have had only one test against measurement (Sakano et al., arXiv:1205.3005)."}, "notes": ["The bands, and so the gap, were made self-consistent with spin–orbit coupling, with no atom moved.", "The crystal has an inversion, which with time reversal keeps every level twofold, so no band's spins are split.", "Coordinates of k are in the reciprocal axes of the conventional cell.", "The remaining notes are on the crystal's structure and ground state.", "In a crystal of molecules, the gap in r²SCAN+rVV10 was typically 35 to 45% narrower than by G₀W₀ in our tests.", "With spin–orbit coupling a gap in r²SCAN+rVV10 is usually too narrow, so it needn't be nearer the real one than the gap without.", "r²SCAN puts the magnetic metals Cr, Fe and Co too low in energy beside many of their compounds, so this crystal's energy above the hull may be too high."], "caution": "The crystal's structure or ground state is in some doubt; see the notes after the results.", "values": {"r²SCAN_gap_without_the_coupling_eV": 2.69, "r²SCAN_gap_with_the_coupling_eV": 2.59, "valence_top_at": "zone-boundary point k = (0.5, 0, 0)", "conduction_bottom_at": "zone-boundary point k = (0.5, 0, −0.5)", "valence_spin_splitting_meV": 0, "valence_spin_splitting_coefficient_α_eV_Å": 0, "conduction_spin_splitting_meV": 0, "conduction_spin_splitting_coefficient_α_eV_Å": 0}, "structure": {"cell": {"a": 6.979, "b": 7.615, "c": 8.922, "alpha": 94.28, "beta": 89.12, "gamma": 104.19}, "sites": [["Co", "1a", 0, 0, 0], ["Au", "1g", 0, 0.5, 0.5], ["Au", "2i", 0.4342, 0.696, 0.4749], ["C", "2i", 0.0651, 0.2811, 0.5692], ["C", "2i", 0.3936, 0.5856, 0.2665], ["C", "2i", 0.4682, 0.8147, 0.6804], ["O", "2i", 0.1507, 0.515, 0.8767], ["N", "2i", 0.0236, 0.1568, 0.1874], ["N", "2i", 0.1044, 0.1561, 0.6163], ["N", "2i", 0.1407, 0.8429, 0.0924], ["N", "2i", 0.2515, 0.1442, 0.9281], ["N", "2i", 0.3594, 0.5203, 0.1448], ["N", "2i", 0.4806, 0.8796, 0.8034], ["H", "2i", 0.0402, 0.9168, 0.7254], ["H", "2i", 0.0501, 0.7191, 0.113], ["H", "2i", 0.0396, 0.7363, 0.8205], ["H", "2i", 0.1674, 0.2123, 0.2169], ["H", "2i", 0.2509, 0.8182, 0.0241], ["H", "2i", 0.2312, 0.1876, 0.8252], ["H", "2i", 0.2308, 0.5204, -0.0328], ["H", "2i", 0.2066, 0.8993, 0.1913], ["H", "2i", 0.3148, 0.2556, -0.0029], ["H", "2i", 0.2441, 0.5211, 0.7952], ["H", "2i", 0.3535, 0.0687, 0.9116]], "relaxed_in": "r²SCAN+rVV10", "starting_structure": "a calculated one from the Materials Cloud three-dimensional crystals database, as copied in the data set Massive Atomic Diversity"}, "ground_state": {"method": "r²SCAN+rVV10", "program": "dft", "energy_above_hull_meV_per_atom": 107, "magnetic_order": "none"}, "notes_on_the_results": {"notes": ["Without the coupling, neither edge is a threefold level that lies clear of the other bands, so no split-off energy is given.", "The remaining notes are on the crystal's structure and ground state.", "The crystal's relaxation moved far from the starting structure."]}, "run_times": {"this_property": ["r²SCAN single point, 2 runs (46 atoms): 10 s (24 k-points) and 30 s (90 k-points) on 16 vCPUs.", "r²SCAN single point with band energies, 3 runs (46 atoms, 24 k-points): from 18 s (bands at 30 k-points) to 47 s (bands at 107 k-points) on 16 vCPUs (Intel Xeon), summing to 92 s.", "r²SCAN+SOC single point with band energies (46 atoms, 24 k-points, with a search for the band edges over many further k-points): 37 s on 16 vCPUs (Intel Xeon).", "Together these used 45 vCPU-minutes."]}}